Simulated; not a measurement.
{"material": "amorphous Lu₀.₉Ga₀.₁O₁.₅ on GaN", "family": "amorphous insulators on GaN and silicon carbide", "design": {"channel": "GaN", "host": "Lu", "guest": "Ga", "share": 0.1, "nitrogen": 0}, "what": "one cell of amorphous Lu₀.₉Ga₀.₁O₁.₅", "formula": "Ga4Lu36O60", "method": "Quenched from the melt with the learned potential PET-MAD, which also gave the vibrations, and relaxed with its cell in r²SCAN (our DFT code). The gap with vibrations is from one snapshot, so its difference from the gap at rest is noisy. A gap is at Γ. It passes over one filled level for every 20 anions, and up to as many empty ones that are spread over fewer than ten atoms. The optical permittivity is from r²SCAN in VASP.", "check_against_measurements": {"summary": "Barriers for holes were compared with 18 photoemission values from three groups, mostly of simple oxides on GaN. A change of insulator within one group's values was 0.63 eV off, against 1.03 eV for predicting no change, but among the metal oxides alone it was hardly better than predicting no change. Barriers for electrons failed the same check (1.6 eV off, no better than no change), and oxynitrides, the interface's own dipole and the other properties are unchecked.", "properties": {"barrier for holes": {"bar": "missed, with an error in a change of 0.63 eV, where 0.5 was allowed and predicting no change gives 1.03", "least_change_taken_as_resolved": "0.65 eV"}}, "failed": {"barrier for electrons": "an error in a change of 1.63 eV, against a bar of 0.50 and 1.60 for predicting no change"}}, "known_limit": "Against 12 measured cases on GaN and SiC, ten of this method's conduction edges were within about 0.8 eV, as often high as low. MgO's was about 3 eV too low, and that of an oxide of Al and Ti 1.5 eV too high. So a change in the barrier for electrons between insulators was no better than predicting none.", "caveats": ["By our own rule, a cell is partly crystallised if its cations' strongest Bragg peak is over half a perfect crystal's. Glassy ones have 0.15 to 0.4 of it, and some lie between.", "The hybrid's gaps of these glasses can miss those of real films by about 2 eV either way. Silica's is 9.9 eV against a measured 8.9 (Afanas'ev and Stesmans, 2000), and MgO's barriers on GaN are 2.3 eV for holes and 0.1 for electrons, against a measured 1.2 and 2.8 (Supardan and colleagues, 2019)."], "quench_ps": 14.4, "partly_crystallised": false, "density_g_cm3": 8.744, "optical_permittivity_zz": 3.599, "gap_ev": {"r2scan": 3.545, "hse06": 4.729, "dielectric_dependent_pbe0": 5.722, "dielectric_dependent_pbe0_with_vibrations": 5.355}, "cations": {"Ga": {"anions_around": 4.25, "median_bond_angstrom": 1.874}, "Lu": {"anions_around": 5.917, "median_bond_angstrom": 2.237}}, "largest_force_left_ev_angstrom": 0.028, "structure_from_learned_potential": {"lattice_angstrom": [[11.264, 0.0, 0.0], [0.0, 11.264, 0.0], [0.0, 0.0, 11.264]], "sites_fractional": [["Ga", 0.8481, 0.1454, 0.5912], ["Lu", 0.2348, 0.6151, 0.1794], ["Ga", 0.3056, 0.4076, 0.9733], ["Lu", 0.1625, 0.5981, 0.5267], ["Lu", 0.1337, 0.2556, 0.8306], ["O", 0.7657, 0.9378, 0.3339], ["O", 0.1646, 0.6401, 0.7309], ["Lu", 0.7675, 0.5197, 0.0536], ["O", 0.184, 0.5264, 0.339], ["O", 0.7, 0.1, 0.9536], ["O", 0.3807, 0.7404, 0.1456], ["O", 0.4958, 0.4707, 0.6451], ["O", 0.1672, 0.1271, 0.4522], ["Lu", 0.65, 0.3717, 0.5758], ["O", 0.0318, 0.9594, 0.2866], ["O", 0.202, 0.0316, 0.9583], ["O", 0.5549, 0.2787, 0.7434], ["O", 0.6175, 0.3233, 0.4001], ["Lu", 0.5814, 0.2324, 0.016], ["O", 0.9896, 0.9644, 0.7632], ["Lu", 0.7681, 0.2828, 0.3014], ["O", 0.037, 0.4139, 0.7828], ["Ga", 0.5476, 0.8607, 0.7817], ["O", 0.8091, 0.1644, 0.7526], ["Lu", 0.8366, 0.6158, 0.5829], ["O", 0.3701, 0.8433, 0.8761], ["Lu", 0.3164, 0.7472, 0.7123], ["Lu", 0.631, 0.1045, 0.7536], ["O", 0.8482, 0.4205, 0.2095], ["O", 0.3484, 0.2509, 0.2408], ["O", 0.3325, 0.6648, 0.541], ["O", 0.8864, 0.687, 0.7513], ["O", 0.041, 0.7583, 0.5439], ["Lu", 0.5166, 0.6361, 0.5404], ["O", 0.9747, 0.5275, 0.487], ["Lu", 0.5569, 0.4576, 0.8407], ["Lu", 0.7054, 0.74, 0.3069], ["Lu", 0.9755, 0.7722, 0.11], ["O", 0.3028, 0.9804, 0.1798], ["O", 0.2454, 0.5535, 0.9999], ["Lu", 0.8607, 0.3362, 0.8359], ["O", 0.8792, 0.258, 0.4651], ["O", 0.6303, 0.1788, 0.1937], ["O", 0.2332, 0.9139, 0.6734], ["O", 0.0931, 0.7675, 0.9415], ["Lu", 0.0008, 0.3733, 0.5954], ["Lu", 0.9909, 0.2984, 0.1033], ["Lu", 0.3448, 0.0381, 0.5279], ["O", 0.9741, 0.2024, 0.9361], ["O", 0.9358, 0.0254, 0.5151], ["Lu", 0.9327, 0.8523, 0.4201], ["O", 0.6451, 0.6116, 0.9162], ["O", 0.9008, 0.7079, 0.2841], ["Lu", 0.3339, 0.0288, 0.8225], ["O", 0.0144, 0.2048, 0.6746], ["O", 0.1553, 0.7878, 0.1867], ["O", 0.6965, 0.9129, 0.7203], ["O", 0.4749, 0.994, 0.6897], ["O", 0.8745, 0.6622, 0.997], ["Lu", 0.2929, 0.1462, 0.0876], ["Lu", 0.8838, 0.0469, 0.8921], ["Lu", 0.442, 0.8729, 0.2902], ["O", 0.4986, 0.0192, 0.4088], ["O", 0.2855, 0.8968, 0.4087], ["O", 0.1853, 0.2971, 0.0246], ["O", 0.815, 0.4197, 0.6663], ["Lu", 0.7361, 0.0087, 0.1499], ["Lu", 0.2475, 0.8542, 0.0221], ["Lu", 0.0594, 0.5678, 0.9237], ["Lu", 0.7707, 0.7642, 0.8798], ["O", 0.7785, 0.777, 0.5013], ["O", 0.5104, 0.7257, 0.7018], ["O", 0.93, 0.432, 0.9854], ["O", 0.6865, 0.1191, 0.5623], ["O", 0.6984, 0.3709, 0.939], ["O", 0.4659, 0.3982, 0.9967], ["O", 0.6555, 0.6211, 0.17], ["O", 0.0676, 0.3027, 0.2841], ["O", 0.6042, 0.863, 0.1797], ["Lu", 0.0422, 0.7873, 0.7368], ["Lu", 0.5457, 0.7237, 0.0552], ["Ga", 0.187, 0.9184, 0.2845], ["Lu", 0.2299, 0.3116, 0.3818], ["O", 0.385, 0.229, 0.491], ["O", 0.1948, 0.3987, 0.5562], ["O", 0.429, 0.1337, 0.959], ["O", 0.2545, 0.1541, 0.7027], ["O", 0.6073, 0.8503, 0.9316], ["O", 0.6812, 0.5477, 0.5013], ["Lu", 0.6594, 0.9337, 0.5075], ["Lu", 0.0956, 0.0456, 0.6264], ["O", 0.8792, 0.1598, 0.1991], ["Lu", 0.9987, 0.1328, 0.3564], ["Lu", 0.986, 0.5258, 0.2945], ["Lu", 0.3584, 0.3309, 0.6512], ["Lu", 0.4986, 0.1971, 0.34], ["O", 0.5517, 0.7797, 0.4162], ["O", 0.8556, 0.908, 0.0273], ["O", 0.2898, 0.3721, 0.8168], ["O", 0.054, 0.5829, 0.1292]]}, "structure_after_r2scan": {"lattice_angstrom": [[11.541, 0.171, -0.252], [0.171, 11.261, 0.073], [-0.252, 0.073, 11.023]], "sites_fractional": [["Ga", 0.8534, 0.144, 0.587], ["Lu", 0.2369, 0.6125, 0.1879], ["Ga", 0.3058, 0.4069, 0.9771], ["Lu", 0.1602, 0.5934, 0.5386], ["Lu", 0.1374, 0.2452, 0.8341], ["O", 0.7652, 0.9376, 0.3249], ["O", 0.1643, 0.6393, 0.7391], ["Lu", 0.7636, 0.5246, 0.0544], ["O", 0.187, 0.5183, 0.347], ["O", 0.7041, 0.1036, 0.9452], ["O", 0.3779, 0.7421, 0.1497], ["O", 0.4919, 0.4685, 0.6449], ["O", 0.1718, 0.1208, 0.4515], ["Lu", 0.6453, 0.3739, 0.5739], ["O", 0.0323, 0.955, 0.288], ["O", 0.2049, 0.04, 0.9482], ["O", 0.5521, 0.2734, 0.7577], ["O", 0.6181, 0.3308, 0.393], ["Lu", 0.5797, 0.236, 0.0019], ["O", 0.9952, 0.9615, 0.7647], ["Lu", 0.766, 0.2834, 0.2959], ["O", 0.0327, 0.4084, 0.7856], ["Ga", 0.5608, 0.8624, 0.7569], ["O", 0.8153, 0.1631, 0.7492], ["Lu", 0.828, 0.6081, 0.5843], ["O", 0.3652, 0.8303, 0.8965], ["Lu", 0.3139, 0.7449, 0.7217], ["Lu", 0.64, 0.1054, 0.7472], ["O", 0.8463, 0.4246, 0.2145], ["O", 0.3473, 0.256, 0.243], ["O", 0.3245, 0.6591, 0.5466], ["O", 0.8833, 0.6843, 0.7537], ["O", 0.0542, 0.7679, 0.5457], ["Lu", 0.5042, 0.6387, 0.5348], ["O", 0.9729, 0.5327, 0.4922], ["Lu", 0.5563, 0.4686, 0.84], ["Lu", 0.7039, 0.7425, 0.299], ["Lu", 0.9749, 0.7711, 0.1141], ["O", 0.2874, 0.9809, 0.1826], ["O", 0.243, 0.5511, 0.0058], ["Lu", 0.8605, 0.3361, 0.8365], ["O", 0.8824, 0.2563, 0.4605], ["O", 0.6285, 0.1809, 0.1875], ["O", 0.25, 0.9168, 0.6759], ["O", 0.0846, 0.7658, 0.9456], ["Lu", 0.0029, 0.3686, 0.5954], ["Lu", 0.9911, 0.2981, 0.1054], ["Lu", 0.3488, 0.0402, 0.529], ["O", 0.9785, 0.1999, 0.9399], ["O", 0.9391, 0.0232, 0.5117], ["Lu", 0.9338, 0.8481, 0.4181], ["O", 0.6425, 0.6218, 0.9092], ["O", 0.8988, 0.7046, 0.2814], ["Lu", 0.3472, 0.0226, 0.8308], ["O", 0.0207, 0.1971, 0.6732], ["O", 0.1548, 0.7839, 0.1946], ["O", 0.7032, 0.9077, 0.7018], ["O", 0.4814, 0.0005, 0.6919], ["O", 0.8707, 0.6624, 0.0031], ["Lu", 0.2932, 0.1476, 0.0915], ["Lu", 0.8934, 0.0464, 0.8931], ["Lu", 0.4408, 0.8774, 0.2854], ["O", 0.5005, 0.0219, 0.406], ["O", 0.2979, 0.8944, 0.4125], ["O", 0.184, 0.3002, 0.0301], ["O", 0.8137, 0.4146, 0.6603], ["Lu", 0.7287, 0.0101, 0.1398], ["Lu", 0.2353, 0.8559, 0.0254], ["Lu", 0.0578, 0.562, 0.9293], ["Lu", 0.7692, 0.7675, 0.881], ["O", 0.7844, 0.7731, 0.4945], ["O", 0.5026, 0.7269, 0.6995], ["O", 0.9264, 0.4343, 0.9884], ["O", 0.6919, 0.1235, 0.553], ["O", 0.6992, 0.3779, 0.936], ["O", 0.4657, 0.4045, 0.9911], ["O", 0.6471, 0.6296, 0.1602], ["O", 0.0649, 0.306, 0.2904], ["O", 0.5949, 0.8722, 0.1697], ["Lu", 0.0337, 0.7807, 0.7407], ["Lu", 0.5316, 0.7404, 0.04], ["Ga", 0.1858, 0.9137, 0.2949], ["Lu", 0.2299, 0.3133, 0.3845], ["O", 0.3898, 0.2314, 0.4935], ["O", 0.1913, 0.3918, 0.5639], ["O", 0.4289, 0.1329, 0.9725], ["O", 0.2632, 0.1505, 0.7048], ["O", 0.6061, 0.8638, 0.9165], ["O", 0.6688, 0.5505, 0.5086], ["Lu", 0.6673, 0.9371, 0.4945], ["Lu", 0.1028, 0.0365, 0.6281], ["O", 0.8792, 0.1623, 0.1955], ["Lu", 0.0011, 0.1317, 0.3557], ["Lu", 0.9886, 0.5212, 0.2964], ["Lu", 0.36, 0.3232, 0.6612], ["Lu", 0.5016, 0.2018, 0.3404], ["O", 0.5557, 0.7807, 0.4132], ["O", 0.8517, 0.9066, 0.0244], ["O", 0.2815, 0.365, 0.8211], ["O", 0.0586, 0.581, 0.1334]]}, "run_times": ["r²SCAN and HSE06 on the channel's crystal in our DFT code (4 atoms): 11 s on 16 vCPUs (Intel Xeon).", "melt, quench and vibrations of the glass with PET-MAD, 6 runs (100 atoms): 2,247 to 3,230 s each on 4 vCPUs (AMD EPYC).", "r²SCAN relaxation of the glass in our DFT code, 6 runs (100 atoms): 243 to 832 s each on 16 vCPUs (AMD EPYC, Intel Xeon).", "levels of the glass in our DFT code, once with HSE06 and twice with dielectric-dependent PBE0, 6 runs (100 atoms): 797 to 1,416 s each on 16 vCPUs (Intel Xeon).", "melt and quench of the insulator on the channel with PET-MAD, 10 runs (282 atoms): 1,160 to 3,391 s each on 16 vCPUs (AMD EPYC).", "r²SCAN relaxation of the stack in our DFT code, 10 runs (372 atoms): 436 to 831 s each on 16 vCPUs (Intel Xeon)."]}